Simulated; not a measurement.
{"formula": "Na2NiCrF7", "space_group": "Imma", "property": "electronic permittivity and Born charges", "method": {"name": "HSE06 perturbation theory, with the ions held, on the structure from r²SCAN+U (U = 2.4 eV on Ni and 1 eV on Cr), in its magnetic order", "program": "dft", "known_error": "In our tests of HSE06 on 15 magnetic insulators, beside four in which it gave no value or didn't finish, the electronic permittivity was typically 6% from the measured one, and no crystal's mean error was much over 10%, except in two compounds of Eu, whose values were 20 and 51% too high."}, "notes": ["The indices and the reflectance, at normal incidence, hold well below the gap and above the vibrations, and the polarisability is by Clausius and Mossotti's relation. A single permittivity is a mean over directions, and the single index and the reflectance follow from the mean electronic permittivity. The principal indices are listed lowest first, and the birefringence is their spread.", "Tensors have x along a and y in the plane of a and b, and a Born tensor is that of the atom at its site's listed position, with a row for each direction of the field. An element's sites are numbered in the structure's order.", "The structure's stability wasn't tested in HSE06.", "The remaining notes are on the crystal's structure and ground state.", "In our tests on five chlorides and bromides, the gap in r²SCAN with a U was up to 1.5 eV too narrow. We have tested no fluoride, whose gap may be several eV too narrow.", "r²SCAN+U can choose the wrong magnetic order, or give one to a crystal that really has none."], "caution": "The crystal's structure or ground state is in some doubt; see the notes after the results.", "structure": {"cell": {"a": 7.161, "b": 10.209, "c": 7.404}, "sites": [["Na", "4a", 0, 0, 0], ["Na", "4c", 0.25, 0.25, 0.25], ["Ni", "4d", 0.25, 0.25, 0.75], ["Cr", "4b", 0, 0, 0.5], ["F", "4e", 0, 0.25, 0.8576], ["F", "8h", 0, 0.0899, 0.2708], ["F", "16j", 0.1989, 0.1156, 0.5615]], "relaxed_in": "r²SCAN+U (U = 2.4 eV on Ni and 1 eV on Cr)", "starting_structure": "a measured one from the Crystallography Open Database"}, "values": {"electronic_permittivity": 2.14, "refractive_index": 1.46, "principal_refractive_indices": [1.45, 1.47, 1.47], "birefringence": 0.019, "reflectance_below_the_gap": 0.035, "electronic_polarisability_Å3_per_formula_unit": 8.9, "electronic_permittivity_tensor": [[2.16, 0, 0], [0, 2.16, 0], [0, 0, 2.1]], "born_charges_e": [{"site": "Na1", "mean": 1.12, "tensor": [[1.2, 0, 0], [0, 1.0, -0.09], [0, -0.01, 1.17]]}, {"site": "Na2", "mean": 1.13, "tensor": [[1.07, 0, -0.12], [0, 1.2, 0], [-0.19, 0, 1.13]]}, {"site": "Ni", "mean": 2.14, "tensor": [[2.14, 0, 0.21], [0, 2.18, 0], [0.03, 0, 2.08]]}, {"site": "Cr", "mean": 3.01, "tensor": [[3.13, 0, 0], [0, 3.15, -0.04], [0, 0.14, 2.76]]}, {"site": "F1", "mean": -1.07, "tensor": [[-1.62, 0, 0], [0, -0.78, 0], [0, 0, -0.82]]}, {"site": "F2", "mean": -1.02, "tensor": [[-0.74, 0, 0], [0, -0.94, 0.31], [0, 0.32, -1.39]]}, {"site": "F3", "mean": -1.07, "tensor": [[-1.11, -0.47, -0.27], [-0.48, -1.22, -0.39], [-0.26, -0.4, -0.89]]}]}, "ground_state": {"method": "r²SCAN+U", "program": "dft", "energy_above_hull_meV_per_atom": 2, "magnetic_order": "ferrimagnetic", "kind_of_order_is_decided_in_this_method": false}, "notes_on_the_results": {"notes": ["The remaining notes are on the crystal's structure and ground state.", "The magnetic order is undecided, since the lowest states are too close to rank with confidence."]}, "run_times": {"this_property": ["HSE06 single point (22 atoms, 2×2×2 k-mesh, spin-polarised): 22 s on 16 vCPUs (AMD EPYC).", "HSE06 DFPT permittivity and Born charges with their ground state (22 atoms, 2×2×2 k-mesh, further k-points of its own for the field's response, spin-polarised): 2.5 min on 16 vCPUs (AMD EPYC).", "Together these used 46 vCPU-minutes."]}}